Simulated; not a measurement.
{"formula": "Ba3AlBi3", "space_group": "Cmce", "property": "band gap under pressure", "method": {"name": "r²SCAN+rVV10, from cells of slightly less and more volume with the shape and atoms relaxed, at 0 K", "program": "dft", "known_error": "In our tests of r²SCAN on nine mostly stiff crystals without moments, the gap's dE/d ln V was on average 1.0 eV from the measured one and its dE/dP 7 meV per GPa, though a soft crystal's error per GPa can be many times that."}, "notes": ["The remaining notes are on the crystal's structure and ground state.", "The ground state's band edges weren't searched for again with spin–orbit coupling, so its gap with that may be too wide. The ground state's two gaps alone don't show whether spin–orbit coupling has inverted the bands.", "Without spin–orbit coupling, the gap in r²SCAN+rVV10 of a compound of Pb, Bi or Po can be far wider than the real one, as it is in PbTe and Bi₂Te₃.", "With spin–orbit coupling a gap in r²SCAN+rVV10 is usually too narrow, unless the bands are inverted, so it needn't be nearer the real one than the gap without."], "caution": "Some of these results are doubtful; see the notes after them.", "structure": {"cell": {"a": 21.522, "b": 7.311, "c": 14.352}, "sites": [["Ba", "8f", 0, 0.189, 0.1459], ["Ba", "16g", 0.174, 0.1971, 0.8715], ["Al", "8d", 0.4145, 0, 0], ["Bi", "8f", 0, 0.2072, 0.3957], ["Bi", "16g", 0.1599, 0.2037, 0.6214]], "relaxed_in": "r²SCAN+rVV10", "starting_structure": "a calculated one from the Alexandria database"}, "values": {"gap_slope_with_pressure_meV_per_GPa": -40.2, "gap_slope_with_log_volume_eV": 1.25, "least_direct_gap_slope_with_log_volume_eV": 1.25, "hydrostatic_bulk_modulus_GPa": 31.2}, "ground_state": {"method": "r²SCAN+rVV10", "program": "dft", "energy_above_hull_meV_per_atom": 0, "band_gap_eV": 0.56, "band_gap_with_spin_orbit_eV": 0.08, "magnetic_order": "none"}, "notes_on_the_results": {"notes": ["With 2% less and more volume (steps of 0.02 in ln V), and the shape and atoms relaxed, the pressure changes by +0.65 and −0.60 GPa, which is a bulk modulus of 31.2 GPa. Each 1% of volume changes a by 0.35%, b by 0.33% and c by 0.31%.", "The r²SCAN+rVV10 gap changes by −26 meV when squeezed and by +24 meV when stretched, so dE/d ln V is 1.25 eV and dE/dP is −40.2 meV per GPa.", "The gap stays direct, so the least direct gap has nearly the same slope.", "Spin–orbit coupling more than halves the gap in r²SCAN+rVV10, so these values, which leave it out, may be far off."]}, "run_times": {"this_property": ["r²SCAN+rVV10 relaxation in a fixed cell, 6 runs (28 atoms, 45 k-points): from 29 s (1 step) to 73 s (4 steps) on 16 vCPUs (Intel Xeon), summing to 5.2 min.", "r²SCAN+rVV10 single point with band energies, 3 runs (28 atoms, 24 k-points, bands at 16 k-points): 24 to 30 s each on 16 vCPUs (Intel Xeon), summing to 80 s.", "Together these used 1.8 vCPU-hours."]}}